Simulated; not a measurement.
{"formula": "Ca2MnCrN4", "space_group": "Pmmn", "property": "electric field gradients and quadrupole couplings", "method": {"name": "r²SCAN", "program": "dft", "known_error": "In our tests on 74 crystals, none a known magnet or with a U, 83 quadrupole couplings lay typically 10% from the measured ones, but small ones can be far off, and in four salts with nearly degenerate d orbitals Fe's Mössbauer splittings were mostly 1.6 to 3 times too large."}, "notes": ["The gradients are for atoms at rest. Vzz is the tensor's principal value of largest size. A coupling is the size of eQVzz/h, for the isotope's tabulated quadrupole moment Q (Stone, IAEA, INDC(NDS)-0833, 2021). A site's number counts its element's sites in the structure's order.", "The gradients are those of the magnetic state, whose order, uneven filling of the orbitals or slight distortion can give a site a gradient or an asymmetry that the structure's symmetry forbids. Where it makes a site's atoms differ, the largest is given. An NQR line leaves out the hyperfine field of that order, which would split it.", "The remaining notes are on the crystal's structure and ground state.", "r²SCAN can give a metal moments that are too large, or that the real one lacks, and can choose the wrong order."], "caution": "Some of these results are doubtful; see the notes after them.", "values": {"sites": {"Ca": {"Vzz_1e21_V_per_m2": -3.23, "asymmetry": 0.84, "isotope": "43Ca", "quadrupole_coupling_size_MHz": 3.18, "highest_NQR_line_MHz": 0.631}, "Mn": {"Vzz_1e21_V_per_m2": -4.32, "asymmetry": 0.27, "Vzz_axis": "along b", "isotope": "55Mn", "quadrupole_coupling_size_MHz": 34.5, "highest_NQR_line_MHz": 10.2}, "Cr": {"Vzz_1e21_V_per_m2": -4.49, "asymmetry": 0.01, "isotope": "53Cr", "quadrupole_coupling_size_MHz": 16.3, "highest_NQR_line_MHz": 8.15}, "N1": {"Vzz_1e21_V_per_m2": -2.15, "asymmetry": 0.6, "isotope": "14N", "quadrupole_coupling_size_MHz": 1.06, "highest_NQR_line_MHz": 0.956}, "N2": {"Vzz_1e21_V_per_m2": -1.15, "asymmetry": 0.81, "isotope": "14N", "quadrupole_coupling_size_MHz": 0.567, "highest_NQR_line_MHz": 0.539}}}, "structure": {"origin_choice": 2, "cell": {"a": 5.526, "b": 6.746, "c": 5.696}, "sites": [["Ca", "4e", 0.25, 0.497, 0.2302], ["Mn", "2a", 0.25, 0.25, 0.7675], ["Cr", "2b", 0.25, 0.75, 0.7974], ["N", "4e", 0.25, 0.5273, 0.6423], ["N", "4f", -0.0051, 0.25, 1.0107]], "relaxed_in": "r²SCAN", "starting_structure": "a calculated one from the Alexandria database"}, "ground_state": {"method": "r²SCAN", "program": "dft", "energy_above_hull_meV_per_atom": 81, "magnetic_order": "antiferromagnetic"}, "notes_on_the_results": {"notes": ["By Löwdin's projections, Mn's d orbitals hold 5.36 electrons, and dxy + dx²−y² − (dxz + dyz)/2 − dz² is −0.01, with z along the axis of Vzz. These counts move charge from anions to cations, so they compare only between sites with like neighbours, and to about 0.03 electron. A positive imbalance makes Vzz more positive, but uneven p orbitals, which aren't counted, often outweigh it.", "At Ca, Cr, N1 and N2, a coarser mesh of k-points may change the gradient by up to a quarter, or by 0.04 × 10²¹ V/m² where it is small.", "Where the asymmetry is near 1, Vzz's sign and axis say little.", "The remaining notes are on the crystal's structure and ground state.", "The ground state's bands, in r²SCAN, touch or overlap only slightly, and that functional can close a real gap."]}, "run_times": {"this_property": ["r²SCAN single point with electric field gradients, 2 runs (16 atoms, spin-polarised): 67 s (420 k-points) and 1.9 min (896 k-points) on 16 vCPUs (AMD EPYC).", "r²SCAN single point (16 atoms, 420 k-points, spin-polarised): 70 s on 16 vCPUs (AMD EPYC).", "Together these used 68 vCPU-minutes."]}}